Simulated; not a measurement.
{"formula": "C20H14CdN16S2", "space_group": "P-1", "property": "orbital make-up of the electronic states", "method": {"name": "r²SCAN+rVV10, with Löwdin's projections of the states", "program": "our DFT code", "known_error": "In our tests on 61 crystals, our DFT code and VASP agreed within 0.05 eV on a centre and 1 point on a share nine times in ten, but another choice of orbitals often changes a share by 10 to 60% of itself, and typically moves a centre by 0.1 eV, or by 0.3 for an early metal's d and 0.7 for a metal's p."}, "notes": ["Our DFT code projects the states on free atoms' orbitals, made orthogonal by Löwdin's method, and our own script averages over energy, so counts and shares are approximate.", "A shell's centre is the mean energy of the middle 80% of its filled states, over all its element's atoms, and its marks are the means around their 10% and 90% points. Its count includes its share of the bonds, so a formally empty shell has one too.", "In our tests against measurement (in arXiv:1505.05245 and arXiv:2007.11150), r²SCAN put the d states of Zn and Cd 1.6 to 3.2 eV too high.", "Energies are from the valence-band top, and states are counted down to −12 eV, or −17 for Cd 4d. A shell may have gaps between its marks, so its centre is a mean and needn't be a level. Weight in a distant band can pull a mark far out, and the centre too.", "The shares of the highest filled and the lowest empty state are means over any states that are degenerate with them. Those within 0.3 eV can differ, since a flatter band nearby can outweigh that state.", "The rest of the states lies in shells that aren't named, such as most elements' outer s, or in no orbital, as between the atoms. Most metals' empty p shells aren't projected on, so their neighbours' counts and shares take in part of that weight.", "The remaining notes are on the crystal's structure and ground state.", "The gap in r²SCAN+rVV10 is typically 20 to 30% too narrow, by our tests."], "caution": "Some of these results are doubtful; see the notes after them.", "structure": {"cell": {"a": 7.486, "b": 8.947, "c": 9.876, "alpha": 70.99, "beta": 89.02, "gamma": 66.62}, "sites": [["Cd", "1a", 0, 0, 0], ["C", "2i", 0.0534, 0.6865, 0.8547], ["C", "2i", 0.1886, 0.5929, 0.4319], ["C", "2i", 0.2499, 0.924, 0.5627], ["C", "2i", 0.2804, 1.0099, 0.4255], ["C", "2i", 0.3179, 0.6143, 0.2319], ["C", "2i", 0.3438, 0.0888, 0.8211], ["C", "2i", 0.3735, 0.7511, 0.6357], ["C", "2i", 0.4208, 0.1637, 0.1454], ["C", "2i", 0.4363, 0.9151, 0.3668], ["C", "2i", 0.4768, 0.3285, 0.4354], ["N", "2i", 0.0412, 0.8066, 0.8849], ["N", "2i", 0.0834, 0.7475, 0.3402], ["N", "2i", 0.1654, 0.7603, 0.2134], ["N", "2i", 0.3155, 0.9762, 0.9318], ["N", "2i", 0.3395, 0.5033, 0.3694], ["N", "2i", 0.4456, 0.2508, 0.5669], ["N", "2i", 0.4653, 0.8145, 0.9534], ["N", "2i", 0.5089, 0.0076, 0.7671], ["H", "2i", 0.1319, 0.9934, 0.6141], ["H", "2i", 0.1655, 0.5414, 0.5426], ["H", "2i", 0.1881, 0.1458, 0.369], ["H", "2i", 0.2538, 0.2257, 0.7764], ["H", "2i", 0.2898, 0.2656, 0.1577], ["H", "2i", 0.3529, 0.6835, 0.7431], ["H", "2i", 0.4126, 0.5891, 0.1508], ["S", "2i", 0.0597, 0.5281, 0.8058]], "relaxed_in": "r²SCAN+rVV10", "starting_structure": "a measured one from the Crystallography Open Database"}, "values": {"filled_shells": {"Cd 4d": {"electrons_per_atom": 10.0, "centre_eV": -6.51, "lower_mark_eV": -7.4, "upper_mark_eV": -4.6}, "C 2p": {"electrons_per_atom": 2.5, "centre_eV": -5.42, "lower_mark_eV": -9.8, "upper_mark_eV": -1.6}, "N 2p": {"electrons_per_atom": 3.4, "centre_eV": -4.41, "lower_mark_eV": -9.6, "upper_mark_eV": -1.3}, "H 1s": {"electrons_per_atom": 0.7, "centre_eV": -6.96, "lower_mark_eV": -10.4, "upper_mark_eV": -4.5}, "S 3p": {"electrons_per_atom": 4.4, "centre_eV": -1.41, "lower_mark_eV": -5.4, "upper_mark_eV": 0.0}}, "shares_within_0.3_eV_of_the_valence_band_top_percent": {"S 3p": 68, "N 2p": 28, "C 2p": 2, "the rest": 2}, "shares_within_0.3_eV_of_the_conduction_band_bottom_percent": {"C 2p": 68, "N 2p": 27, "the rest": 5}, "shares_of_the_highest_filled_state_percent": {"S 3p": 74, "N 2p": 21, "C 2p": 2, "the rest": 1}, "shares_of_the_lowest_empty_state_percent": {"C 2p": 67, "N 2p": 28, "the rest": 5}}, "ground_state": {"method": "r²SCAN+rVV10", "program": "our DFT code", "energy_above_hull_meV_per_atom": 261, "magnetic_order": "none"}, "notes_on_the_results": {"notes": ["What a shell has below the lowest energy that is counted, as in the 2s bands of N, O and F, is left out, so its count can be short. That limit may run through a band here, so the marks and centres of H 1s may depend on it.", "The remaining notes are on the crystal's structure and ground state.", "Its volume ends 5% smaller than in the measured structure from which it began. The calculation leaves out thermal and zero-point expansion."]}, "run_times": {"this_property": ["Our DFT code, r²SCAN+rVV10 single point with density of states (53 atoms, 48 k-points, 384-point k-mesh for the density of states): 2.3 min on 16 vCPUs (AMD EPYC)."]}}